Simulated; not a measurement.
{"formula": "Y8AsP3Te4", "space_group": "R-3m", "property": "plasma frequency and Fermi velocity", "method": {"name": "r²SCAN+rVV10", "program": "The DFT code and BoltzTraP2 26.3.1", "known_error": "In our tests on 28 metals, its plasma frequencies missed the measured ones by 13% in the median and were mostly too high, most of all in the magnets Fe and FeSn, at 1.7 and 2.6 times the measured."}, "notes": ["BoltzTraP2 interpolated the bands from 3009 irreducible k-points. The sums over the Fermi surface are at 300 K, without spin–orbit coupling. The plasma frequency is Drude's, unscreened. All electrons are taken to have one mean free path λ, which isn't calculated. Correlations that make electrons heavier are left out."], "values": {"plasma_frequency_eV": 3.65, "rms_fermi_velocity_1e5_m_per_s": 5.93, "resistivity_times_mean_free_path_1e-16_ohm_m2": 23.0, "lowest_plasma_frequency_eV": 2.55, "highest_plasma_frequency_eV": 4.1, "resistivity_times_mean_free_path_along_best_axis_1e-16_ohm_m2": 18.4, "resistivity_times_mean_free_path_along_worst_axis_1e-16_ohm_m2": 45.6}, "structure": {"cell": {"a": 8.26, "c": 21.057}, "sites": [["Y", "6c", 0, 0, 0.2632], ["Y", "18h", 0.1639, 0.8361, 0.5955], ["As", "3a", 0, 0, 0], ["P", "9e", 0.5, 0, 0], ["Te", "3b", 0, 0, 0.5], ["Te", "9d", 0.5, 0, 0.5]], "relaxed_in": "r²SCAN+rVV10", "starting_structure": "a calculated one from the Alexandria database"}, "ground_state": {"method": "r²SCAN+rVV10", "program": "dft", "energy_above_hull_meV_per_atom": 15, "magnetic_order": "none"}, "notes_on_the_results": {"notes": ["The plasma frequency is 4.10 eV in the ab plane and 2.55 along c, with a root mean square of 3.65. On their own k-mesh, these sums have 0.38 states per eV and atom at the Fermi level.", "The resistivity times λ is 18.4 × 10⁻¹⁶ Ω m² in the ab plane and 45.6 along c, with a harmonic mean of 23.0."]}, "run_times": {"this_property": ["r²SCAN+rVV10 single point with band energies, 13 runs (16 atoms, 5×5×5 k-mesh): from 13 s (bands at 32 k-points) to 84 s (bands at 1,003 k-points) on 16 vCPUs (AMD EPYC), summing to 9.4 min.", "BoltzTraP2, band interpolation and Boltzmann transport, 6 runs (16 atoms, 5 bands): from 3 s (32 irreducible k-points) to 66 s (3,009 irreducible k-points) on 4 vCPUs (AMD EPYC), summing to 89 s.", "Together these used 2.6 vCPU-hours."]}}